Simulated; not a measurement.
{"formula": "MnVF6", "space_group": "P-1", "property": "phonon spectrum", "method": {"name": "harmonic phonons by finite displacements in r²SCAN+U", "program": "The DFT code for the forces and phonopy 4.13 for the interpolation, with our own scripts for the force constants and sums", "known_error": "In our tests of r²SCAN on magnetic insulators, mostly with a U, the highest optical frequency at Γ, without any longitudinal shift, was typically 1% from the measured one and at worst 35% (17 crystals), and the entropy, which lacks the spins' part, up to 22% too low (4)."}, "notes": ["The force constants are from frozen waves at 8 distinct wavevectors, on a superlattice that is at least 10 Å across. One further wave was calculated apart, and the interpolation doesn't use it.", "The LO–TO splitting is from Born charges and ε∞ found by perturbation theory with PBEsol+U, on the crystal as relaxed in PBEsol+U, with a U of 3.9 eV on Mn and 2.4 eV on V, so the longitudinal modes and the highest frequency are less sure than the rest.", "The optical frequencies at Γ are without the shift of the longitudinal modes.", "The sums over the modes are given whether or not the crystal survives to each temperature, and leave out anharmonicity, thermal expansion and the spins' part.", "An instability between the calculated wavevectors could be missed, as could a weak one to a uniform strain.", "The Debye temperature is that of a Debye spectrum with the same mean frequency, and can lie far from the usual one, which rests on the sound waves.", "Wavevectors q are in the reciprocal axes of the conventional cell.", "The remaining notes are on the crystal's structure and ground state.", "In our tests on five chlorides and bromides, the gap in r²SCAN with a U was up to 1.5 eV too narrow. We have tested no fluoride, whose gap may be several eV too narrow.", "r²SCAN+U can choose the wrong magnetic order, or give one to a crystal that really has none.", "With a U, an order of the d orbitals can distort a crystal far more than it really does."], "caution": "Some of these results are doubtful; see the notes after them.", "structure": {"cell": {"a": 5.159, "b": 5.161, "c": 5.42, "alpha": 62.12, "beta": 62.42, "gamma": 60.79}, "sites": [["Mn", "1a", 0, 0, 0], ["V", "1h", 0.5, 0.5, 0.5], ["F", "2i", 0.1514, 0.3765, 0.7371], ["F", "2i", 0.2667, 0.8487, 0.2686], ["F", "2i", 0.3812, 0.7331, 0.731]], "relaxed_in": "r²SCAN+U (U = 1.7 eV on Mn and 1 eV on V)", "starting_structure": "a calculated one from the Open Quantum Materials Database"}, "values": {"has_imaginary_modes": false, "highest_frequency_cm-1": 703, "optical_frequencies_at_gamma_cm-1": [104, 105, 146, 157, 169, 172, 195, 201, 211, 241, 253, 290, 312, 328, 353, 362, 473, 537, 546, 561, 584], "highest_longitudinal_frequency_at_gamma_cm-1": 703, "frequencies_at_zone_boundary_cm-1": {"q = (0, 1/2, 1/2)": [55, 58, 86, 110, 118, 144, 152, 160, 175, 209, 217, 235, 248, 272, 292, 336, 363, 373, 406, 521, 552, 557, 579, 607], "q = (1/2, 0, 1/2)": [55, 64, 91, 112, 119, 140, 154, 158, 172, 199, 217, 223, 253, 282, 292, 334, 360, 377, 382, 501, 551, 576, 580, 588], "q = (1/2, 1/2, 0)": [56, 66, 95, 111, 116, 133, 142, 158, 171, 174, 194, 219, 225, 251, 277, 322, 331, 362, 380, 533, 555, 568, 582, 590], "q = (1/2, 1/2, 1/2)": [66, 82, 94, 101, 102, 138, 180, 180, 196, 201, 226, 238, 258, 273, 294, 314, 323, 339, 343, 497, 524, 548, 597, 659], "q = (1/2, 0, 0)": [71, 75, 94, 101, 109, 133, 168, 174, 198, 200, 230, 240, 267, 283, 301, 314, 320, 325, 343, 501, 528, 538, 595, 652], "q = (0, 1/2, 0)": [74, 87, 96, 97, 108, 132, 151, 184, 187, 198, 215, 225, 266, 280, 291, 305, 325, 341, 342, 497, 527, 535, 597, 664], "q = (0, 0, 1/2)": [74, 92, 101, 107, 110, 134, 166, 192, 192, 199, 221, 230, 240, 291, 303, 309, 316, 317, 330, 498, 521, 545, 595, 669]}, "dispersion_cm-1": {"(ζ, 0, 0)": {"ζ = 0": [0, 0, 0, 104, 105, 151, 158, 169, 172, 201, 210, 221, 251, 253, 290, 312, 336, 355, 366, 473, 546, 550, 584, 690], "ζ = 1/8*": [28, 33, 36, 103, 105, 148, 160, 163, 176, 205, 217, 225, 250, 253, 292, 311, 333, 353, 361, 478, 544, 549, 586, 685], "ζ = 1/4*": [55, 61, 65, 100, 104, 142, 159, 167, 181, 208, 230, 239, 247, 262, 297, 309, 326, 347, 352, 488, 538, 545, 589, 673], "ζ = 3/8*": [71, 74, 84, 98, 107, 135, 165, 170, 192, 204, 232, 240, 261, 274, 302, 311, 318, 335, 346, 498, 531, 540, 593, 659], "ζ = 1/2": [71, 75, 94, 101, 109, 133, 168, 174, 198, 200, 230, 240, 267, 283, 301, 314, 320, 325, 343, 501, 528, 538, 595, 652]}, "(0, ζ, 0)": {"ζ = 0": [0, 0, 0, 104, 105, 146, 160, 171, 172, 201, 203, 231, 251, 253, 290, 312, 328, 353, 373, 473, 538, 552, 584, 697], "ζ = 1/8*": [28, 33, 36, 104, 105, 145, 155, 163, 181, 203, 207, 232, 253, 257, 288, 314, 325, 350, 369, 476, 537, 549, 586, 693], "ζ = 1/4*": [54, 62, 66, 103, 105, 145, 146, 163, 185, 203, 213, 236, 258, 265, 285, 318, 321, 344, 360, 484, 534, 543, 590, 682], "ζ = 3/8*": [70, 80, 86, 99, 107, 136, 149, 174, 187, 201, 214, 232, 266, 272, 288, 310, 326, 339, 349, 493, 530, 537, 595, 670], "ζ = 1/2": [74, 87, 96, 97, 108, 132, 151, 184, 187, 198, 215, 225, 266, 280, 291, 305, 325, 341, 342, 497, 527, 535, 597, 664]}, "(0, 0, ζ)": {"ζ = 0": [0, 0, 0, 104, 105, 157, 164, 172, 174, 198, 201, 211, 253, 274, 290, 312, 331, 355, 362, 473, 537, 559, 584, 694], "ζ = 1/8*": [30, 32, 39, 105, 106, 155, 160, 165, 179, 201, 208, 216, 252, 275, 291, 312, 328, 351, 358, 476, 535, 557, 585, 690], "ζ = 1/4*": [57, 58, 73, 106, 108, 147, 155, 170, 186, 208, 212, 226, 248, 279, 293, 310, 321, 341, 348, 484, 531, 552, 589, 682], "ζ = 3/8*": [72, 80, 99, 104, 107, 138, 161, 181, 192, 206, 218, 230, 242, 286, 301, 310, 312, 328, 336, 493, 524, 547, 593, 673], "ζ = 1/2": [74, 92, 101, 107, 110, 134, 166, 192, 192, 199, 221, 230, 240, 291, 303, 309, 316, 317, 330, 498, 521, 545, 595, 669]}}, "density_of_states": {"bin_width_cm-1": 40, "percent_of_modes": [1, 7, 12, 8, 11, 11, 7, 10, 8, 3, 0, 0, 4, 6, 7, 2, 2, 0]}, "mean_frequency_cm-1": 280, "mean_frequency_by_element_cm-1": {"Mn": 200, "V": 364, "F": 280}, "debye_temperature_of_the_mean_frequency_K": 538, "widest_gap_cm-1": 61, "branch_groups": [{"branches": 19, "range_cm-1": [0, 412], "kinetic_energy_percent": {"F": 75, "Mn": 16}}, {"branches": 5, "range_cm-1": [473, 703], "kinetic_energy_percent": {"F": 74, "V": 25}}], "zero_point_energy_meV_per_atom": 52.2, "vibrational_free_energy_meV_per_atom": {"50 K": 52, "100 K": 49, "200 K": 37, "298 K": 15, "600 K": -90, "1000 K": -286}, "vibrational_entropy_J_per_K_mol_atoms": {"50 K": 2.2, "100 K": 7.3, "200 K": 17.1, "298 K": 24.9, "600 K": 40.7, "1000 K": 53.0}, "isochoric_heat_capacity_J_per_K_mol_atoms": {"50 K": 4.4, "100 K": 10.6, "200 K": 17.7, "298 K": 20.9, "600 K": 23.7, "1000 K": 24.5}, "isochoric_specific_heat_at_298_K_J_per_g_K": 0.759, "mean_on_site_force_constant_N_per_m": {"Mn": 163, "V": 525, "F": 119}, "rms_displacement_along_one_axis_at_298_K_Å": null, "rms_displacement_along_one_axis_at_0_K_Å": null, "rms_displacement_by_axis_at_298_K_Å": null}, "ground_state": {"method": "r²SCAN+U", "program": "dft", "energy_above_hull_meV_per_atom": 0, "magnetic_order": "ferromagnetic"}, "notes_on_the_results": {"notes": ["No mode is imaginary at the wavevectors that were calculated. Between them the interpolation dips to 32i cm⁻¹ in a few modes, which is probably its own error. Calculated directly at q = (1/5, 0, 1/5), where it gave 28i, the lowest mode is 32 cm⁻¹. At its other dips, calculated directly, the lowest mode is 48 cm⁻¹ at q = (2/5, 1/5, 1/5).", "The zone's boundary is listed only where a wave doubles the cell. The softest mode there has 44% of its kinetic energy on F, 30% on Mn and 26% on V.", "The displacements are unsettled and may be far off, and the sums at 50 to 200 K are less sure than the rest, since they rest on the longest waves, which the interpolation makes too soft.", "The forces are those of its calculated ferromagnetic order at 0 K.", "Its d or f orbitals are ordered, and how its modes split depends on which of their states the search found.", "The dispersion's lines are in the reciprocal axes of the conventional cell, and run from Γ up to the wave that doubles the primitive cell. A point with * is interpolated, which is least sure for the lowest branches, and can make a real mode imaginary. At ζ = 0 the longitudinal modes have their shift for that direction. Here the interpolation may well make the lowest modes too soft.", "The remaining notes are on the crystal's structure and ground state.", "The crystal's relaxation began in space group R-3 with 8 atoms in the primitive cell, and didn't keep that symmetry."]}, "run_times": {"this_property": ["r²SCAN+U single point, 150 runs (spin-polarised): from 12 s (8 atoms, 6×6×6 k-mesh) to 2.2 min (40 atoms, 48 k-points) on 16 vCPUs, summing to 1.8 h.", "PBEsol+U single point, 4 runs (8 atoms, spin-polarised): from 8 s to 13 s (both of those: 48 k-points, light settings) on 4 vCPUs, summing to 43 s.", "PBEsol+U search for the lowest filling of the orbitals, 2 runs (8 atoms, 3×3×3 k-mesh, spin-polarised, light settings): 31 to 33 s each on 4 vCPUs (AMD EPYC).", "PBEsol+U relaxation, 2 runs (8 atoms, spin-polarised): 12 s (7×7×7 k-mesh, 2 steps) and 22 s (108 k-points, 15 steps) on 16 vCPUs (AMD EPYC).", "PBEsol+U single point with band energies, 2 runs (8 atoms, 7×7×7 k-mesh, spin-polarised): 10 s (bands at 14 k-points) and 15 s (bands at 262 k-points) on 16 vCPUs (AMD EPYC).", "PBEsol+U DFPT permittivity and Born charges with their ground state (8 atoms, 6×6×6 k-mesh, further k-points of its own for the field's response, spin-polarised): 92 s on 16 vCPUs (AMD EPYC).", "phonopy, phonon spectrum and thermal properties from given force constants (8 atoms): 4 s on 4 vCPUs (AMD EPYC).", "phonopy, phonon density of states from given force constants (8 atoms): 2 s on 4 vCPUs (AMD EPYC).", "phonopy, phonon dispersion from given force constants (8 atoms): 2 s on 4 vCPUs (AMD EPYC).", "Together these used 29 vCPU-hours."]}}